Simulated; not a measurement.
{"formula": "ScSbO4", "space_group": "Cmmm", "property": "electronic permittivity and Born charges", "method": {"name": "HSE06 perturbation theory, with the ions held, on the structure from r²SCAN", "program": "dft", "known_error": "In our tests of HSE06 on 19 crystals without moments, the electronic permittivity was typically 2% from the measured one, and at worst 35% too low."}, "notes": ["The indices and the reflectance, at normal incidence, hold well below the gap and above the vibrations, and the polarisability is by Clausius and Mossotti's relation. A single permittivity is a mean over directions, and the single index and the reflectance follow from the mean electronic permittivity. The principal indices are listed lowest first, and the birefringence is their spread.", "Tensors have x along a and y in the plane of a and b, and a Born tensor is that of the atom at its site's listed position, with a row for each direction of the field. An element's sites are numbered in the structure's order.", "The structure's stability wasn't tested in HSE06.", "The values leave out spin–orbit coupling.", "The remaining notes are on the crystal's structure and ground state.", "The gap in r²SCAN is typically 20 to 30% too narrow, by our tests."], "structure": {"cell": {"a": 6.598, "b": 6.88, "c": 3.136}, "sites": [["Sc", "2a", 0, 0, 0], ["Sb", "2c", 0.5, 0, 0.5], ["O", "4h", 0.205, 0, 0.5], ["O", "4i", 0, 0.3129, 0]], "relaxed_in": "r²SCAN", "starting_structure": "a calculated one, made by putting other elements into a structure from the Materials Project or the Crystallography Open Database and relaxing it with the learned potential PET-OMat"}, "values": {"electronic_permittivity": 3.9, "refractive_index": 1.97, "principal_refractive_indices": [1.871, 1.994, 2.054], "birefringence": 0.183, "reflectance_below_the_gap": 0.107, "electronic_polarisability_Å3_per_formula_unit": 8.35, "electronic_permittivity_tensor": [[3.98, 0, 0], [0, 3.5, 0], [0, 0, 4.22]], "born_charges_e": [{"site": "Sc", "mean": 4.03, "tensor": [[3.91, 0, 0], [0, 4.01, 0], [0, 0, 4.19]]}, {"site": "Sb", "mean": 4.93, "tensor": [[5.24, 0, 0], [0, 3.88, 0], [0, 0, 5.67]]}, {"site": "O1", "mean": -2.33, "tensor": [[-3.23, 0, 0], [0, -1.29, 0], [0, 0, -2.47]]}, {"site": "O2", "mean": -2.15, "tensor": [[-1.34, 0, 0], [0, -2.65, 0], [0, 0, -2.47]]}]}, "ground_state": {"method": "r²SCAN", "program": "dft", "energy_above_hull_meV_per_atom": 0, "magnetic_order": "none"}, "run_times": {"this_property": ["HSE06 single point (6 atoms, 54 k-points): 5 s on 16 vCPUs (Intel Xeon).", "HSE06 DFPT permittivity and Born charges with their ground state (6 atoms, 54 k-points, further k-points of its own for the field's response): 20 s on 16 vCPUs (Intel Xeon).", "Together these used 6.7 vCPU-minutes."]}}